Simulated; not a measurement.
{"formula": "Ca3Cr2Si3O12", "space_group": "Ia-3d", "property": "relaxed structure and ground state", "method": {"name": "r²SCAN", "program": "dft", "in_general": "The crystal is relaxed with density functional theory in a plane-wave PAW code, using r²SCAN, a meta-GGA functional, with spin. DFT starts from a learned potential's guess (PET-MAD or PET-OMat) where that lies near the starting structure, and from the starting structure too where the guess goes far. A few collinear magnetic orders are tried wherever a moment survives, and the relaxation keeps the starting symmetry unless such an order lowers it. All this is at 0 K, for perfectly ordered crystals, without zero-point energy, spin–orbit coupling, a Hubbard U or long-range dispersion forces."}, "structure": {"cell": {"a": 12.002}, "sites": [["Ca", "24c", 0.125, 0, 0.25], ["Cr", "16a", 0, 0, 0], ["Si", "24d", 0.375, 0, 0.25], ["O", "96h", 0.0392, 0.0477, 0.6544]], "relaxed_in": "r²SCAN", "starting_structure": "a measured one from the Crystallography Open Database", "before_relaxation": {"space_group": "Ia-3d", "cell": {"a": 11.997}, "sites": [["Ca", "24c", 0.125, 0, 0.25], ["Cr", "16a", 0, 0, 0], ["Si", "24d", 0.375, 0, 0.25], ["O", "96h", 0.0392, 0.0477, 0.6543]]}}, "values": {"volume_Å3_per_atom": 10.81, "density_g_per_cm3": 3.85, "formation_energy_eV_per_atom": -3.093, "cohesive_energy_eV_per_atom": 6.16, "band_gap_eV": 3.36, "least_direct_gap_eV": 3.36, "magnetic_order": "antiferromagnetic", "net_spin_moment_μB_per_formula_unit": 0.0, "largest_atomic_spin_moment_μB": 2.44}, "measured": ["Measured at an unlisted temperature: a = 11.997 Å (Andrut and Wildner, Physics and Chemistry of Minerals, 2002; COD 9007149). The relaxed volume is 0.1% larger. In the measured cell, the relaxed fractional coordinates put every atom within 0.01 Å of its measured place."], "notes_on_the_results": {"notes": ["Relaxed Ca₃Cr₂Si₃O₁₂: space group Ia-3d, 80 atoms in the primitive cell, 10.81 Å³ per atom, 3.85 g/cm³", "Neighbours: Ca has 8 O (4 at 2.35 and 4 at 2.50 Å). Cr has 6 O at 2.00 Å [CrO₆ octahedron]. Si has 4 O at 1.64 Å [SiO₄ tetrahedron, angles 102 to 113°]. O has 1 Si at 1.64 Å, 1 Cr at 2.00 Å (Si–O–Cr 134°) and 2 Ca at 2.35 and 2.50 Å. The shortest Ca–Si distance is 3.00 Å, Ca–Cr 3.35 Å, Cr–Si 3.35 Å, Ca–Ca 3.67 Å and Si–Si 3.67 Å.", "Formation energy: −3.093 eV per atom, from fcc Ca (space group Fm-3m), antiferromagnetic bcc Cr (space group Im-3m), Si (space group Fd-3m) and O₂ molecules.", "Magnetism: antiferromagnetic, with no net moment. Spins are opposed in all of the Cr–Cr pairs at 5.20 Å and in none at 6.00 Å. The spins form alternating (100) layers, 3.0 Å apart. The moments within atomic spheres, whose radii are about 0.4 of each atom's shortest bond and so grow with it, are Cr ±2.44 μB.", "This is the lowest state found from 16 collinear starts. On the structure relaxed from parallel spins, rougher runs with fewer k-points give the states these energies in meV per Cr, by the share of Cr–Cr pairs that are opposed: this order (all at 5.20 Å and none at 6.00 Å), −1.7; 3/4 at 5.20 Å and 1/4 at 6.00 Å, −0.8; half at 5.20 Å and 1/3 at 6.00 Å, −0.3; 5/8 at 5.20 Å and half at 6.00 Å, −0.2; parallel, 0. With the full k-points, and relaxed only where that promised a gain, this state lies 1.7 meV per Cr below parallel spins. Relaxing this order promised next to no gain, so its structure is the one to which the parallel start relaxed. The list leaves out further states, from 0.0 up.", "Band gap (r²SCAN): 3.36 eV, direct, at H. The conduction bands are as low at a point near k = (0.67, 0, 0), to within 0.01 eV. Here k is in the reciprocal axes of the conventional cell."]}, "run_times": {"this_calculation": ["The learned potential PET-OMat, first guess at the structure, which DFT may not use (80 atoms): 15 s on 4 vCPUs (Intel Xeon).", "r²SCAN single point, 19 runs (spin-polarised): from 9 s (80 atoms, 2×2×2 k-mesh, light settings) to 76 s (80 atoms, 4×4×4 k-mesh) on 16 vCPUs (AMD EPYC), summing to 7.8 min.", "r²SCAN single point (80 atoms, 2×2×2 k-mesh, light settings): 14 s on 4 vCPUs (AMD EPYC).", "r²SCAN relaxation (80 atoms, 3×3×3 k-mesh, spin-polarised, 5 steps): 29 s on 16 vCPUs (AMD EPYC).", "r²SCAN single point with band energies, 2 runs (80 atoms, 4×4×4 k-mesh, spin-polarised): 42 s (bands at 8 k-points) and 46 s (bands at 12 k-points) on 16 vCPUs (AMD EPYC).", "Together these used 2.6 vCPU-hours."]}}